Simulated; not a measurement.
{"formula": "YSi2", "space_group": "P6/mmm", "property": "dilute substitutional solute", "of": {"solute": "Sn"}, "method": {"name": "r²SCAN supercell, relaxed in a fixed cell and corrected for its strain", "program": "dft", "known_error": "In pure non-magnetic metals, plain r²SCAN missed 22 measured heats of solution by 0.13 eV on average and up to 0.5, 32 changes of volume by 0.6 Å³ and up to 3.8, with transition metals' the worst, and 18 bindings with a vacancy by 0.07 eV and up to 0.2, and all three heats at saturation were 0.3 to 0.7 eV too high; no compound was checked."}, "notes": ["One atom of Sn took the place of one of Si or Y in a supercell of 48 atoms that repeats every 10.7 Å, and the atoms were relaxed in the fixed cell. Each of two unlike sites was calculated.", "No site between the atoms was calculated. Each relaxation kept its starting symmetry, so a lower form with less would have been missed. Zero-point motion and the entropy of vibrations are left out.", "Only the kinds of vacancy beside the solute were calculated, and the host's commonest may be another.", "The remaining notes are on the crystal's structure and ground state.", "A real form can lie above another if it is made at high pressure or temperature. DFT can also misrank two forms, as r²SCAN puts rutile above anatase, and hcp Co above bcc."], "caution": "Some of these results are doubtful; see the notes after them.", "values": {"replaces": "Si", "heat_of_solution_from_its_element_eV": 1.02, "chemical_potential_of_the_replaced_atom_for_that_heat_from_its_element_eV": 0.0, "heat_of_solution_at_saturation_eV": 1.02, "change_of_volume_Å3_per_solute_atom": 16.3, "strongest_binding_with_a_neighbouring_vacancy_eV": 0.9, "that_vacancy_is_of": "Si"}, "structure": {"cell": {"a": 4.066, "c": 4.002}, "sites": [["Y", "1a", 0, 0, 0], ["Si", "2d", "1/3", "2/3", 0.5]], "relaxed_in": "r²SCAN", "starting_structure": "a calculated one from the Materials Project"}, "ground_state": {"method": "r²SCAN", "program": "dft", "energy_above_hull_meV_per_atom": 96, "magnetic_order": "none"}, "notes_on_the_results": {"notes": ["Its heat of solution on Si is 1.02 eV, counted from grey Sn (space group Fd-3m). That is for the growth of the host that favours the solute most, with a chemical potential, counted from the element at 0 K, of 0.00 eV for Si, in equilibrium with solid Y₃Si₅ from our own calculations. It would be 2.02 eV on Y, in the growth that favours each. None of the compounds of Sn that were calculated would form first in that growth, so the heat at saturation is the same. The higher that is, the less dissolves. The host lies 96 meV per atom above its competing phases, which set the chemical potentials. Its own atoms' are on average that much higher, and one element's may be several times that, which would shift the heats. r²SCAN puts grey tin about 0.1 eV too low beside the metal, which raises a heat that is counted from it.", "Relaxing moves the nearest atoms: 3 Si by 0.20 Å outwards on average. By the cell's stress and the host's bulk modulus, each atom of Sn would swell the crystal by 16.3 Å³, or 85% of a mean atom's volume. For the fixed cell's strain, 0.05 eV has been taken off its energy there. For so large a misfit, larger cells changed the heats by up to 0.2 eV in our tests. No moment was put on the solute.", "Its binding energy with a vacancy of Si at 2.35 Å is 0.90 eV, so they attract. There the Sn, which is on Si, moves 0.80 Å towards the empty site, which is 34% of the way. That is counted from the solute and the vacancy in cells of their own, with every cell corrected for its strain.", "The remaining notes are on the crystal's structure and ground state.", "Another structure of this formula, one from the Materials Project in space group I4_1/amd, lies 17 meV per atom below the crystal."]}, "run_times": {"this_property": ["Choice of a supercell: 3 s on 16 vCPUs (AMD EPYC).", "r²SCAN single point, 3 runs (3 atoms, 3,072 k-points): 8 to 15 s each on 4 vCPUs (AMD EPYC), summing to 38 s.", "r²SCAN single point, 5 runs (192 k-points): from 46 s (48 atoms) to 2.5 min (47 atoms) on 16 vCPUs (AMD EPYC), summing to 7.8 min.", "r²SCAN relaxation in a fixed cell, 8 runs (16 k-points): from 16 s (48 atoms, 3 steps) to 42 s (47 atoms, 7 steps) on 16 vCPUs (AMD EPYC), summing to 3.5 min.", "Together these used 3.1 vCPU-hours.", "Its runs, timed or not, include those on the perfect crystal, but not any shared ones behind its elements' energies and its competing phases."]}}